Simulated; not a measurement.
{"formula": "Mg6GeO8", "space_group": "Fm-3m", "property": "point defect", "of": {"defect": "interstitial Ge"}, "method": {"name": "r²SCAN supercell at one k-point, searched from several starting structures in PBEsol, relaxed in VASP, given its energies by single points in our DFT code, corrected for its size, and set against HSE06's band edges", "program": "VASP 6.6.1 for the supercells' structures, with our DFT code for their energies, our DFT code for the band edges and the permittivity, and pydefect 0.10.1 for the correction", "known_error": "This sort of defect wasn't checked systematically, but donors' levels deeper than 0.1 eV were 0.4 eV from measured ones on average, and anion vacancies' 0.6 eV; formation energies were 0.5 eV off for Schottky and Frenkel pairs, nearly all in halides, and a like calculation of neutral oxygen vacancies was 0.8 eV off. All those tests but the oxygen vacancies' had VASP's energies for the supercells, and not our DFT code's. The cells weren't relaxed again in our DFT code, which would usually change the energies only slightly. A capture's relaxation and emission peak are more sensitive to that."}, "notes": ["The remaining notes are on the crystal's structure and ground state.", "The gap in r²SCAN is typically 20 to 30% too narrow, by our tests."], "caution": "Some of these results are doubtful; see the notes after them.", "structure": {"cell": {"a": 8.386}, "sites": [["Mg", "24d", 0, 0.25, 0.25], ["Ge", "4a", 0, 0, 0], ["O", "8c", 0.25, 0.25, 0.25], ["O", "24e", 0.2274, 0, 0]], "relaxed_in": "r²SCAN", "starting_structure": "a calculated one from the Alexandria database"}, "values": {"host_band_gap_eV": 6.18, "stable_charges": null, "transition_levels": [{"charges": "+4/+2", "above_valence_band_eV": 3.44, "below_conduction_band_eV": 2.75}, {"charges": "+2/0", "above_valence_band_eV": null, "below_conduction_band_eV": null}], "formation_energy_with_fermi_level_at_valence_band_top_eV": {"+4": -10.54, "+2": -3.67, "+1": null, "0": 6.75}, "formation_energy_with_fermi_level_in_mid_gap_eV": 1.83, "growth_for_these_energies": {"favours_the_defect": "most", "chemical_potentials_from_elements_at_0_K_eV": {"Ge": 0.0}, "in_equilibrium_with": ["the phases into which the crystal would decompose, in its place", "elemental Ge"]}, "opposite_growth": {"chemical_potentials_from_elements_at_0_K_eV": {"Ge": -3.88}, "in_equilibrium_with": ["the phases into which the crystal would decompose, in its place", "O₂ gas at 1000 K and 1 bar", "solid MgO from the Materials Project"], "adds_to_formation_energy_eV": 3.88}}, "ground_state": {"method": "r²SCAN", "program": "our DFT code", "energy_above_hull_meV_per_atom": 11, "magnetic_order": "none"}, "notes_on_the_results": {"notes": ["Charges from +4 to 0 were calculated, in a supercell of 90 atoms whose images lie 10.3 Å apart. There, at one mean-value k-point, away from Γ, VASP relaxed 19 defect structures with PBEsol, and then, with r²SCAN, the best at each charge that the defect held. A relaxation stops, often at its first step in the second functional, once it is predicted to gain under 4 meV more in the first or 8 meV in the second, and that gain is counted. One that runs out of steps may have up to 50 meV left. The size correction (after Kumagai and Oba) uses a static permittivity of 8.7.", "Aligned by the mean electrostatic potential, HSE06's valence-band top lies 0.83 eV below r²SCAN's, and its conduction-band bottom 0.21 eV above r²SCAN's, whose gap is 5.15 eV with the supercell's settings. Unless it is said below, a deep level stays put while those edges move, so its depth changes by that edge's shift.", "The formation energies and levels are from single points in our DFT code with r²SCAN, at the same k-point, on the structures that VASP relaxed: the perfect cell's and the defect's at charges of +4, +3, +2, +1 and 0. The elements' energies are our DFT code's too, as the chemical potentials are. The structures, the spins, the orbitals that decide which states count and the relaxation that follows a capture are VASP's. So are r²SCAN's own gap and band edges above, and the energy by which the perfect crystal traps a carrier, which therefore compares only roughly with the energies here.", "The level (+4/+2) takes more than one electron at once (negative U), and there the charge +3 lies 1.14 eV higher.", "At a charge of +2, it has 6 O at 2.21 to 2.26 Å. At a charge of +4, it has 6 O at 1.93 Å. At a charge of 0, it has 1 O at 1.80 Å.", "These energies put the crystal 11 meV per atom above its competing phases of other formulas, which is within the functional's error, so it is taken as level with them, which narrows the chemical potentials' range or fixes them.", "No run was made at a negative charge, since the search stops where PBEsol shows no level of the defect's own for more electrons, so such a state isn't ruled out.", "With the Fermi level at the valence-band top, the formation energy is −5.96 eV at a charge of +3. By these runs that charge is never stable.", "O₂ is taken as no richer than at 1000 K and 1 bar, and all else is at 0 K. With the Fermi level near enough to the valence-band top its energy is below zero, so it would form until it had pushed the Fermi level back.", "The size correction reaches 3.0 eV, so the energy at a charge of +4 is less sure. Each charge's spin was chosen in PBEsol, at a k-point that splits degenerate levels, so a higher one may be the true one. Only its likeliest places were calculated, so a lower one may have been missed. Only the nearest neighbours are listed, so longer bonds may be left out. HSE06 often makes so wide a gap too narrow, by a few tenths of an eV or, in the widest, by over 2 eV, so levels may lie further from one edge or both than is given, and one just inside the true gap may be missed. The edges' error also passes into the formation energies of charged states, and of those with a shallow or localised carrier.", "At some charges this defect may be lower with a carrier that traps itself beside it, since such a trap wasn't sought at every charge. So the values that this is likeliest to change aren't given, and the others are for the structures that were found."]}, "run_times": {"this_property": ["Our DFT code, r²SCAN single point, 7 runs: from 4 s (15 atoms, 4×4×4 k-mesh) to 81 s (91 atoms, 1 k-point, spin-polarised, charged cell) on 4 vCPUs, summing to 5.7 min.", "Our DFT code, HSE06 single point with band energies (15 atoms, 4×4×4 k-mesh, bands at 1 k-point): 19 s on 16 vCPUs (AMD EPYC).", "Our DFT code, r²SCAN single point with band energies (15 atoms, 5×5×5 k-mesh, bands at 4 k-points): 4 s on 4 vCPUs (AMD EPYC).", "Our DFT code, r²SCAN DFPT Γ-point phonons, permittivity and Born charges with their ground state (15 atoms, 4×4×4 k-mesh, further k-points of its own for the field's response): 16 s on 16 vCPUs (AMD EPYC).", "pydefect, finite-size charge corrections, 21 runs: 2 to 3 s each on 4 vCPUs (AMD EPYC), summing to 57 s.", "Its runs, timed or not, include those on the perfect crystal, and any on an element, but not those behind its hull of competing phases."]}}